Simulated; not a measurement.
{"formula": "BaGe(PO4)2", "space_group": "C2/m", "property": "point defect", "of": {"defect": "K on Ba's site"}, "method": {"name": "DD-RSH-CAM supercell at one k-point, with the atoms held where r²SCAN left them after a search in PBEsol, and corrected for its size", "program": "VASP 6.6.1, with our DFT code for the band gap and the permittivities, and pydefect 0.10.1 for the correction", "known_error": "Four deep acceptors' levels were 0.4 to 1.2 eV deeper than measured."}, "notes": ["Charges from +1 to −1 were calculated, in a supercell of 96 atoms whose images lie 10.6 Å apart. There, at one mean-value k-point, away from Γ, VASP relaxed nine defect structures with PBEsol, and then, with r²SCAN, the best at each charge that the defect held. A relaxation stops, often at its first step in the second functional, once it is predicted to gain under 4 meV more in the first or 8 meV in the second, and that gain is counted. One that runs out of steps may have up to 50 meV left. The size correction (after Kumagai and Oba) uses a static permittivity of 7.1 to 10.5 by axis.", "Only the nearest neighbours are listed, so longer bonds may be left out.", "In our tests on nine oxides of Zn, Cd or main-group metals, DD-RSH-CAM's gap was always wider than the measured one, by 0.7 eV on average. So this gap may be too wide, and levels may lie nearer one edge or both than is given.", "The remaining notes are on the crystal's structure and ground state.", "The gap in r²SCAN is typically 20 to 30% too narrow, by our tests."], "caution": "Some of these results are doubtful; see the notes after them.", "structure": {"cell": {"a": 7.978, "b": 5.091, "c": 7.735, "beta": 95.07}, "sites": [["Ba", "2a", 0, 0, 0], ["Ge", "2c", 0, 0, 0.5], ["P", "4i", 0.3694, 0, 0.696], ["O", "4i", 0.2291, 0, 0.5493], ["O", "4i", 0.3174, 0, 0.8794], ["O", "8j", 0.0189, 0.253, 0.3244]], "relaxed_in": "r²SCAN", "starting_structure": "a measured one from the Crystallography Open Database"}, "values": {"host_band_gap_eV": 9.09, "stable_charges": [0, -1], "further_charges_may_be_stable": true, "transition_levels": [{"charges": "0/-1", "above_valence_band_eV": 2.1, "below_conduction_band_eV": 7.0}]}, "ground_state": {"method": "r²SCAN", "program": "our DFT code", "energy_above_hull_meV_per_atom": 0, "magnetic_order": "none"}, "notes_on_the_results": {"notes": ["VASP then ran DD-RSH-CAM on three of the defect's structures and on the perfect cell, with the atoms held. Those are the states that were stable in r²SCAN or might become so, and the hybrid hasn't tested any other charge. The valence-band top is the perfect cell's highest level, moved by r²SCAN's step from its k-point to the true top, and the gap of 9.1 eV is DD-RSH-CAM's by our DFT code. DD-RSH-CAM's share of exact exchange falls from 100% at short range to 35% at long range, which is the inverse of the crystal's electronic permittivity, and is half way between at 0.3 Å.", "As the Fermi level rises through the gap, the defect's charge goes from 0 to −1. (0/−1) lies 2.10 eV above the valence-band top and 7.00 eV below the conduction-band bottom. No positive state was found to be stable in the gap (but no starting structure put a second hole into the first one's distortion).", "Counting from the valence-band top, the study from r²SCAN's energies, in HSE06's gap of 6.5 eV, has (0/−1) at 1.31 eV. That puts (0/−1) 5.23 eV below HSE06's conduction-band bottom. That study's energy at a charge of 0 isn't plain r²SCAN's, whose self-interaction tends to spread a carrier. The trapped hole's energy is taken from its orbital, as calculated in the same structure without that carrier.", "At a charge of −1, it has 10 O at 2.81 to 3.15 Å, where Ba had 10 O at 2.77 to 3.04 Å. At a charge of 0, with one unpaired electron and 80% of the atoms' spin on one O, it has 10 O at 2.71 to 3.22 Å, where Ba had 10 O at 2.77 to 3.04 Å.", "At a charge of 0, DD-RSH-CAM leaves a force of 2.5 eV/Å, net of any in the perfect cell, on an atom, so that state might gain up to some tenths of an eV by relaxing. With self-interaction taken out, the study in r²SCAN traps a hole 1.31 eV from the valence-band top, at a charge of 0. Methods can differ by half an eV or more on such a carrier, even on one structure."]}, "run_times": {"this_property": ["Our DFT code, r²SCAN DFPT permittivity and Born charges with their ground state (12 atoms, 64 k-points, further k-points of its own for the field's response): 10 s on 16 vCPUs (AMD EPYC).", "Our DFT code, RPA@r²SCAN dielectric matrix at one q-point with its ground state (12 atoms, 3 k-points, 653 empty bands, 150 eV screening cutoff): 10 s on 16 vCPUs (AMD EPYC).", "Our DFT code, DD-RSH-CAM single point (12 atoms, 36 k-points): 26 s on 16 vCPUs (AMD EPYC).", "Our DFT code, DD-RSH-CAM's screened stand-in single point with band energies (12 atoms, 36 k-points, bands at 2 k-points): 43 s on 16 vCPUs (AMD EPYC).", "Our DFT code, r²SCAN single point (12 atoms, 64 k-points): 8 s on 4 vCPUs (AMD EPYC).", "Our DFT code, HSE06 single point with band energies (12 atoms, 36 k-points, bands at 2 k-points): 40 s on 16 vCPUs (AMD EPYC).", "Our DFT code, r²SCAN single point with band energies (12 atoms, 147 k-points, bands at 4 k-points): 11 s on 4 vCPUs (AMD EPYC).", "Our DFT code, r²SCAN DFPT Γ-point phonons, permittivity and Born charges with their ground state (12 atoms, 64 k-points, further k-points of its own for the field's response): 19 s on 16 vCPUs (AMD EPYC).", "pydefect, finite-size charge corrections, 18 runs: 2 to 5 s each on 4 vCPUs, summing to 58 s.", "Its runs, timed or not, include those on the perfect crystal, and the semilocal search for the defect's structures."]}}